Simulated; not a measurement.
{"formula": "K2TaCl6", "space_group": "Fm-3m", "property": "quasiparticle band gap", "method": {"name": "G₀W₀ from HSE06, without phonons or spin–orbit coupling", "program": "VASP 6.6.1", "known_error": "We have no test on such magnets, and in our tests on 15 magnetic insulators of 3d metals, G₀W₀ from HSE06 was within 0.45 eV of the measured gap, mostly an optical one, in five of divalent manganese, and 0.8 to 1.8 eV too wide in the others, but in one more, which r²SCAN leaves nearly without a gap, it was 1.1 eV too narrow."}, "notes": ["The remaining notes are on the crystal's structure and ground state.", "A real form can lie above another if it is made at high pressure or temperature. DFT can also misrank two forms, as r²SCAN puts rutile above anatase, and hcp Co above bcc.", "Without a U, the gap in r²SCAN+rVV10 of a compound with moments on an open d shell can be several times too narrow.", "The magnetic orders were compared without spin–orbit coupling, which is strong on Ta, and can change which is lowest.", "r²SCAN+rVV10 can choose the wrong magnetic order, or give one to a crystal that really has none."], "caution": "The crystal's structure or ground state is in some doubt; see the notes after the results.", "values": {"band_gap_eV": null}, "structure": {"cell": {"a": 9.799}, "sites": [["K", "8c", 0.25, 0.25, 0.25], ["Ta", "4a", 0, 0, 0], ["Cl", "24e", 0.2454, 0, 0]], "relaxed_in": "r²SCAN+rVV10", "starting_structure": "a measured one from the Crystallography Open Database"}, "ground_state": {"method": "r²SCAN+rVV10", "program": "our DFT code", "energy_above_hull_meV_per_atom": 7, "band_gap_eV": 0.2, "band_gap_with_spin_orbit_eV": 0.13, "magnetic_order": "ferromagnetic"}, "notes_on_the_results": {"notes": ["G₀W₀ gives no result. VASP's gap in HSE06 is 0.70 eV where the ground state's is 1.17, so its run settled in another state. On 16 k-points and with the smallest basis, G₀W₀'s gap is 2.31 eV, which isn't counted.", "The remaining notes are on the crystal's structure and ground state.", "Its volume ends 6% smaller than in the measured structure from which it began, which is beyond the usual error.", "Another structure of this formula, one built by analogy with a form of K₂NbCl₆, in space group P4/mnc, lies 6 meV per atom below the crystal.", "A distortion to a lower symmetry strains the crystal by up to 1.4% and shifts atoms by up to 0.01 Å, which is averaged out in the structure that is given."]}, "run_times": {"this_property": ["Our DFT code, HSE06 single point with band energies (9 atoms, 3×3×3 k-mesh, bands at 5 k-points, spin-polarised): 21 s on 16 vCPUs (AMD EPYC)."]}}